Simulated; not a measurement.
{"formula": "Al2GeBr8", "space_group": "C2/m", "property": "band gap", "method": {"name": "HSE06, without phonons or spin–orbit coupling, but for the values that name the coupling", "program": "dft"}, "notes": ["HSE06's band edges were sought on its k-mesh, at points where the ground state's bands lie at or near their edges, and where its own levels pointed to a narrower gap. So a place that symmetry doesn't fix is usually taken from those bands, and is only rough.", "Coordinates of k are in the reciprocal axes of the conventional cell."], "caution": "The crystal's structure or ground state is in some doubt; see the notes after the results.", "structure": {"cell": {"a": 13.546, "b": 8.077, "c": 6.407, "beta": 94.47}, "sites": [["Al", "4i", 0.1807, 0, 0.6294], ["Ge", "2a", 0, 0, 0], ["Br", "4i", 0.1771, 0, 0.2654], ["Br", "4i", 0.3418, 0, 0.7522], ["Br", "8j", 0.0927, 0.2267, 0.7466]], "relaxed_in": "r²SCAN+rVV10", "starting_structure": "a calculated one from the Open Quantum Materials Database"}, "values": {"band_gap_eV": 4.24, "gap_type": "indirect", "valence_top_at": "near k = (1, 0.25, −0.5)", "conduction_bottom_at": "zone-boundary point k = (0, 0, 0.5)", "least_direct_gap_eV": 4.4, "least_direct_gap_at": "zone-boundary point k = (0.5, 0.5, −0.5)", "band_gap_with_spin_orbit_eV": 4.19}, "ground_state": {"method": "r²SCAN+rVV10", "program": "dft", "energy_above_hull_meV_per_atom": 11, "band_gap_eV": 3.66, "magnetic_order": "none"}, "notes_on_the_results": {"notes": ["The gap with spin–orbit coupling is HSE06's, less the 0.05 eV that the coupling takes from the gap in r²SCAN on this structure.", "The remaining notes are on the crystal's structure and ground state.", "The crystal's relaxation moved far from the starting structure.", "The crystal lies 11 meV per atom above another structure of this formula, one built by analogy with a form of Al₂VCl₈, in space group C2/c."], "on_the_method": {"known_error": "In our tests on ten ionic halides to which it gave 4 to 6 eV, HSE06 was 1.1 to 2.6 eV narrower than the measured band gap."}}, "run_times": {"this_property": ["HSE06 single point with band energies (11 atoms, 18 k-points, bands at 6 k-points): 10 s on 16 vCPUs (AMD EPYC).", "r²SCAN single point, 2 runs (11 atoms): 12 s (30 k-points) and 22 s (120 k-points) on 4 vCPUs (Intel Xeon).", "r²SCAN single point with band energies, 2 runs (11 atoms, 30 k-points): 7 s (bands at 52 k-points) and 12 s (bands at 68 k-points) on 16 vCPUs (Intel Xeon).", "r²SCAN+SOC single point with band energies (11 atoms, 30 k-points, with a search for the band edges over many further k-points): 7 s on 16 vCPUs (AMD EPYC).", "Together these used 12 vCPU-minutes.", "Of these, the runs added for a study of the band edges with spin–orbit coupling (methods run: r²SCAN, r²SCAN+SOC) used 9.2 vCPU-minutes.", "A calculation may also rest on runs that weren't added for it."]}}